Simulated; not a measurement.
{"formula": "K2PaIr3O12", "space_group": "C2", "property": "magnetic ground state among collinear orders", "method": {"name": "r²SCAN", "program": "dft", "known_error": "On oxides and halides that come out as metals without a U in our tests, it told rightly whether a magnet has a net moment or is an antiferromagnet in 25 of 44, and gave moments to 32 of 38 that have no magnetic order. Its competing phases and elements may have used any of our builds. Put on one zero, their energies agreed within 0.13 meV per atom in nine of ten, but about one magnetic run in fifty ended in another state."}, "notes": ["The moments are spins alone, and a site's is that within a sphere whose radius is about 0.4 of its atom's shortest bond. That holds only a third to three quarters of a 4d or 5d ion's spin.", "A label such as Ir1 counts that element's sites, in the structure's order.", "The values leave out spin–orbit coupling.", "Few compounds of Pa have been made, so a missing competing phase is likelier than usual.", "Without a U, r²SCAN can turn an insulating oxide or halide with moments into a metal.", "The magnetic orders were compared without spin–orbit coupling, which is strong on Ir, and can change which is lowest.", "r²SCAN can give a metal moments that are too large, or that the real one lacks, and can choose the wrong order."], "caution": "Some of these results are doubtful; see the notes after them.", "values": {"magnetic_order": "antiferromagnetic", "kind_of_order_is_decided_in_this_method": false, "net_moment_μB_per_formula_unit": 0.0, "site_moments_μB": {"Ir1": [0.57, -0.57], "Ir2": [0.71, -0.71], "O3": [0.19, -0.19], "O2": [0.05, -0.05], "O4": [0.13, -0.13], "O5": [0.11, -0.11], "O1": [0.14, -0.14]}, "with_spin_orbit": null, "without_it_on_the_same_k_points": null, "list_of_orders": [{"order": "spins opposed in 2/3 of the Ir–Ir pairs at 3.58 Å, 2/3 at 6.20 Å and 2/3 at 6.58 Å", "energy_meV_per_magnetic_atom": -27}, {"order": "spins opposed in 2/3 of the Ir–Ir pairs at 3.58 Å, 2/3 at 6.20 Å and 1/3 at 6.58 Å", "energy_meV_per_magnetic_atom": -21}, {"order": "spins opposed in none of the Ir–Ir pairs at 3.58 Å, none at 6.20 Å and all at 6.58 Å (0.4 μB on Ir)", "energy_meV_per_magnetic_atom": -7.8}, {"order": "the ground state's order (spins opposed in 2/3 of the Ir–Ir pairs at 3.58 Å, 1/3 at 6.20 Å and 1/3 at 6.58 Å)", "energy_meV_per_magnetic_atom": -4.4}, {"order": "parallel spins (0.4 μB on Ir)", "energy_meV_per_magnetic_atom": 0}]}, "structure": {"cell": {"a": 12.445, "b": 7.201, "c": 7.534, "beta": 123.61}, "sites": [["K", "4c", 0.11, 0, 0.8399], ["Pa", "2a", 0, 0.4358, 0], ["Ir", "2b", 0, 0.4298, 0.5], ["Ir", "4c", 0.2499, 0.677, 0.5012], ["O", "4c", 0.0759, 0.4158, 0.8023], ["O", "4c", 0.1135, 0.6229, 0.5344], ["O", "4c", 0.1156, 0.2325, 0.5408], ["O", "4c", 0.1299, 0.2149, 0.1963], ["O", "4c", 0.1398, 0.6409, 0.1962], ["O", "4c", 0.1923, 0.927, 0.4634]], "relaxed_in": "r²SCAN", "starting_structure": "a calculated one from the Alexandria database"}, "ground_state": {"method": "r²SCAN", "program": "dft", "energy_above_hull_meV_per_atom": 71}, "notes_on_the_results": {"notes": ["By their coarse meshes of k-points, the list's energies can be several meV off.", "The crystal's relaxation began in space group R-3m with 18 atoms in the primitive cell, and didn't keep that symmetry.", "The magnetic order is undecided, since the lowest states are too close to rank with confidence. One of them has a net moment of 0.5 μB per formula unit, and the values are for another. Spins are opposed in all of the Ir1–Ir2 pairs at 3.58 Å and in all of the Ir2–Ir2 pairs at 3.60 Å. The spins form (010) layers 1.8 Å apart, two up and two down. The pairs that O bridges at over 140° are Ir–O–Ir at 3.58 Å (142°), all opposed; and Ir–O–Ir at 3.61 Å (141 to 143°), half opposed.", "No state is clearly lower than this one, of those found from eight collinear starts. The list's distances and energies, per Ir, are from rougher runs with fewer k-points, on the structure relaxed from parallel spins. With the two compared states relaxed and with the full k-points, this state lies 53 meV per Ir below parallel spins. The order that is lowest in the list ends 7.2 meV per Ir above this one. Started afresh on this order's own structure, parallel spins relax to another state, which has a net moment of 0.5 μB per formula unit, and lies 2.1 meV per Ir below this one. The list leaves out further states, from +22 up.", "This order ends lower than in the list, after a relaxation that shifts atoms by up to 0.47 Å."]}}